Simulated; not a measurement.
{"conductor": "Mo (bcc)", "space_group": "Im-3m (229)", "shape": "a free-standing (110) film", "atoms_in_the_bare_cut's_repeat": "Mo10", "nominal_thickness_nm_at_r²SCAN's_lattice": 2.23, "series": ["The (110) films of Mo (bcc)"], "about": "The ballistic conductance counts the channels that are open along the current, with the atoms at rest. It's the most that this perfect periodic structure could pass, with ideal contacts, and isn't a resistivity: a real line conducts far less once it's longer than a mean free path, and roughness can scatter its surface's states most.", "method": "Plane-wave PAW DFT in VASP, in r²SCAN, PBEsol, RPBE and PBEsol+SOC, at 450 eV, with the datasets Mo_pv, about 15 Å of vacuum and no dipole correction. The structure is r²SCAN's, and in PBEsol and RPBE it's scaled evenly to that method's own bulk volume, without being relaxed again. PBEsol+SOC adds spin–orbit coupling to PBEsol's converged potential, without further self-consistency. The self-consistent run, which gives the work function, has a Gaussian smearing of 0.06 eV, and k-points that span 60 Å or more. In its fixed potential we took the bands and their slopes at 330 k-points in r²SCAN. Our own script then continued each level linearly across its cell of that mesh, found the chemical potential at 300 K, and averaged the number of open channels over the electrons' energies. The bulk's values are calculated likewise, along the same direction. The nominal thickness is that of a layer that holds the conductor's atoms at the bulk's mean volume for an atom. The excess energy is at 0 K, over as much of the bulk crystal as its atoms make. 1 fΩ m² is 10⁻¹⁵ Ω m², and one quantum is 77.5 µS.", "structure_found_by": "It's a flat cut through the crystal. It keeps r²SCAN's bulk lattice along its plane, in the shortest repeat. PBEsol relaxed all its atoms, both as cut and from a shaken start with no symmetry. The shaken one ended no lower, to within 5 meV, so r²SCAN then relaxed the other. Longer repeats and other packings weren't searched, so it needn't be the lowest form, and a real film might reconstruct or break up. r²SCAN's relaxation has 0.1 eV of smearing, and k-points that span 40 Å or more. With those it also tried a start with parallel moments and one with mixed signs. No moment of 0.1 μB stayed that lowers the cell by 3 meV, so the final runs start with no spin.", "tests": "Our sums gave free electrons' exact conductance within 1% in one, two and three dimensions, but they can miscount at a node or a small gap, usually upwards, unless the mesh there is very fine. Several metals' bulk conductances are within about 1% of those that a second code, our DFT code, gave by another method, and CoSi's and CuAl2's within 3%. A finer mesh moved most tested bulks' by at most about 1%. In seven films, of Cu, Ru, Mo, NiAl, MoP, CoSi and NbAs, a cutoff of 600 eV, 5 Å more vacuum, denser k-points or a finer mesh for the bands moved r²SCAN's conductance by at most 1.1%, its excess energy by 0.4% and its work function by 0.03 eV (0.7%). ", "lab_check": "The conductance hasn't been checked against measurements. The work functions missed our check, on 24 clean faces of ten elements, in films of 1.5 nm or more, against Derry, Kern and Worth's recommended values (as arXiv:1902.07811 quotes them). On average r²SCAN's were 0.28 eV (5.9%) off, PBEsol's 0.20 eV (4.2%) and RPBE's 0.41 eV (8.7%), mostly too low, where our mark was 5%. Their changes between faces were 38 to 43% off, against a mark of 35%, though about 89% had the right sign.", "results": {"r²SCAN": {"ballistic_conductance_along": {"[1-1-1]": {"in_quanta_of_2e2_over_h_per_nm_of_width": 35.7, "per_area_of_the_cross_section_per_fOhm_m2": 1.24, "the_bulk's_per_fOhm_m2": 1.2, "over_the_bulk's": 1.03, "quanta_with_the_chemical_potential_shifted_by_eV": {"-0.2": 34.7, "-0.1": 34.7, "+0.1": 37.9, "+0.2": 41.0}, "conductivity_over_the_bulk's_if_all_states_had_one_lifetime": 0.894}, "[001]": {"in_quanta_of_2e2_over_h_per_nm_of_width": 36.4, "per_area_of_the_cross_section_per_fOhm_m2": 1.26, "the_bulk's_per_fOhm_m2": 1.23, "over_the_bulk's": 1.03, "quanta_with_the_chemical_potential_shifted_by_eV": {"-0.2": 36.4, "-0.1": 36.3, "+0.1": 38.2, "+0.2": 40.7}, "conductivity_over_the_bulk's_if_all_states_had_one_lifetime": 0.911}}, "density_of_states_at_the_chemical_potential_per_eV_and_atom_of_the_conductor": 0.638, "the_bulk's_density_of_states": 0.543, "work_function_eV": 4.57, "excess_energy_eV_per_atom": 0.267, "excess_energy_per_nominal_surface_J_m2": 3.04}, "PBEsol": {"lengths_scaled_by": 0.992, "ballistic_conductance_along": {"[1-1-1]": {"in_quanta_of_2e2_over_h_per_nm_of_width": 38.2, "per_area_of_the_cross_section_per_fOhm_m2": 1.34, "the_bulk's_per_fOhm_m2": 1.29, "over_the_bulk's": 1.03, "quanta_with_the_chemical_potential_shifted_by_eV": {"-0.2": 36.5, "-0.1": 37.0, "+0.1": 40.4, "+0.2": 43.7}, "conductivity_over_the_bulk's_if_all_states_had_one_lifetime": 0.881}, "[001]": {"in_quanta_of_2e2_over_h_per_nm_of_width": 38.3, "per_area_of_the_cross_section_per_fOhm_m2": 1.34, "the_bulk's_per_fOhm_m2": 1.31, "over_the_bulk's": 1.02, "quanta_with_the_chemical_potential_shifted_by_eV": {"-0.2": 38.1, "-0.1": 38.5, "+0.1": 39.6, "+0.2": 42.5}, "conductivity_over_the_bulk's_if_all_states_had_one_lifetime": 0.892}}, "density_of_states_at_the_chemical_potential_per_eV_and_atom_of_the_conductor": 0.703, "the_bulk's_density_of_states": 0.584, "work_function_eV": 4.66, "excess_energy_eV_per_atom": 0.272, "excess_energy_per_nominal_surface_J_m2": 3.15}, "RPBE": {"lengths_scaled_by": 1.0062, "ballistic_conductance_along": {"[1-1-1]": {"in_quanta_of_2e2_over_h_per_nm_of_width": 36.5, "per_area_of_the_cross_section_per_fOhm_m2": 1.26, "the_bulk's_per_fOhm_m2": 1.22, "over_the_bulk's": 1.03, "quanta_with_the_chemical_potential_shifted_by_eV": {"-0.2": 35.1, "-0.1": 35.3, "+0.1": 38.7, "+0.2": 42.3}, "conductivity_over_the_bulk's_if_all_states_had_one_lifetime": 0.88}, "[001]": {"in_quanta_of_2e2_over_h_per_nm_of_width": 37.0, "per_area_of_the_cross_section_per_fOhm_m2": 1.28, "the_bulk's_per_fOhm_m2": 1.25, "over_the_bulk's": 1.02, "quanta_with_the_chemical_potential_shifted_by_eV": {"-0.2": 36.3, "-0.1": 36.3, "+0.1": 38.7, "+0.2": 41.3}, "conductivity_over_the_bulk's_if_all_states_had_one_lifetime": 0.89}}, "density_of_states_at_the_chemical_potential_per_eV_and_atom_of_the_conductor": 0.726, "the_bulk's_density_of_states": 0.602, "work_function_eV": 4.39, "excess_energy_eV_per_atom": 0.236, "excess_energy_per_nominal_surface_J_m2": 2.66}, "PBEsol+SOC": {"lengths_scaled_by": 0.992, "ballistic_conductance_along": {"[1-1-1]": {"in_quanta_of_2e2_over_h_per_nm_of_width": 37.6, "per_area_of_the_cross_section_per_fOhm_m2": 1.32, "the_bulk's_per_fOhm_m2": 1.28, "over_the_bulk's": 1.03, "quanta_with_the_chemical_potential_shifted_by_eV": {"-0.2": 36.0, "-0.1": 36.5, "+0.1": 39.6, "+0.2": 42.9}, "conductivity_over_the_bulk's_if_all_states_had_one_lifetime": 0.872}, "[001]": {"in_quanta_of_2e2_over_h_per_nm_of_width": 37.3, "per_area_of_the_cross_section_per_fOhm_m2": 1.31, "the_bulk's_per_fOhm_m2": 1.3, "over_the_bulk's": 1.01, "quanta_with_the_chemical_potential_shifted_by_eV": {"-0.2": 37.6, "-0.1": 37.5, "+0.1": 38.8, "+0.2": 41.7}, "conductivity_over_the_bulk's_if_all_states_had_one_lifetime": 0.876}}, "density_of_states_at_the_chemical_potential_per_eV_and_atom_of_the_conductor": 0.7, "the_bulk's_density_of_states": 0.583}}, "agreement_on_the_conductance_per_area": {"[1-1-1]": {"range_across_methods_as_percent_of_their_mean": 8, "it_is": "within 3% of the bulk's in at least one method"}, "[001]": {"range_across_methods_as_percent_of_their_mean": 6, "it_is": "within 3% of the bulk's in at least one method"}}, "inside_the_film": {"about": "In r²SCAN. The shares of the conductance along [1-1-1] weigh each state by its projections on the atoms' spheres, which favour d orbitals.", "layers": 10, "spacings_of_the_top_layers_in_the_bulk_and_here_A": [[2.23, 2.121], [2.23, 2.245], [2.23, 2.234]], "percent_of_the_conductance_by_layer_from_the_top": [["Mo", 15.6], ["Mo", 8.2], ["Mo", 8.9], ["Mo", 8.8], ["Mo", 8.5], ["Mo", 8.5], ["Mo", 8.8], ["Mo", 8.9], ["Mo", 8.2], ["Mo", 15.6]]}, "structure_in_r²SCAN": {"repeat_A": [[2.7315, 0.0, 0.0], [-0.9105, 2.5753, 0.0]], "currents'_directions": {"[1-1-1]": [1.0, 0.0, 0.0], "[001]": [0.577, 0.816, 0.0]}, "atoms_A": [["Mo", 0.91, 1.288, 7.61], ["Mo", 0.0, 0.0, 9.731], ["Mo", 0.91, 1.288, 11.976], ["Mo", 0.0, 0.0, 14.21], ["Mo", 0.91, 1.288, 16.436], ["Mo", 0.0, 0.0, 18.664], ["Mo", 0.91, 1.288, 20.89], ["Mo", 0.0, 0.0, 23.124], ["Mo", 0.91, 1.288, 25.369], ["Mo", 0.0, 0.0, 27.49]]}, "run_times": ["r²SCAN relaxation of a bulk crystal, in VASP, 2 runs (1 atoms): 13 to 24 s each on 16 vCPUs (AMD EPYC).", "r²SCAN bands of a bulk crystal, in VASP (1 atoms): 185 s on 16 vCPUs (AMD EPYC).", "PBEsol relaxation of a bulk crystal, in VASP, 2 runs (1 atoms): 6 to 12 s each on 16 vCPUs (AMD EPYC).", "PBEsol bands of a bulk crystal, in VASP (1 atoms): 104 s on 16 vCPUs (AMD EPYC).", "RPBE relaxation of a bulk crystal, in VASP, 2 runs (1 atoms): 9 to 10 s each on 16 vCPUs (AMD EPYC).", "RPBE bands of a bulk crystal, in VASP (1 atoms): 79 s on 16 vCPUs (AMD EPYC).", "PBEsol bands with spin–orbit coupling of a bulk crystal, in VASP (1 atoms): 336 s on 16 vCPUs (AMD EPYC).", "PBEsol relaxation of a film, in VASP, 2 runs (10 atoms): 701 to 839 s each on 16 vCPUs (AMD EPYC, Intel Xeon).", "r²SCAN relaxation of a film, in VASP (10 atoms): 2,345 s on 16 vCPUs (AMD EPYC).", "r²SCAN single point of a film, in VASP, 2 runs (10 atoms): 2,070 to 2,454 s each on 16 vCPUs (AMD EPYC).", "r²SCAN bands of a film, in VASP (10 atoms): 2,509 s on 16 vCPUs (AMD EPYC).", "r²SCAN single point of a bulk crystal, in VASP (1 atoms): 61 s on 16 vCPUs (AMD EPYC).", "PBEsol bands of a film, in VASP (10 atoms): 738 s on 16 vCPUs (Intel Xeon).", "PBEsol single point of a bulk crystal, in VASP (1 atoms): 27 s on 16 vCPUs (AMD EPYC).", "RPBE bands of a film, in VASP (10 atoms): 1,053 s on 16 vCPUs (AMD EPYC).", "RPBE single point of a bulk crystal, in VASP (1 atoms): 32 s on 16 vCPUs (AMD EPYC).", "PBEsol bands with spin–orbit coupling of a film, in VASP (10 atoms): 2,794 s on 16 vCPUs (AMD EPYC)."]}